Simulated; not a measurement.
{"property": "core-level binding energies and their shifts (XPS)", "surface": "bare MgO(100)", "species": "Hf(NMe2)4 (tetrakis(dimethylamido)hafnium), adsorbed whole. Its Hf is bonded to 1 O of the surface; 3 of its N are each bonded to 1 Mg of the surface.", "structure_from": "r²SCAN+rVV10 in our DFT code relaxed it, after a search with a learned potential. It's the lowest structure found in which the adsorbate stays whole, and its reactions, which may lead lower, weren't searched for. In that functional it lies at -1.88 eV from the clean slab and the free adsorbate.", "series": ["Core levels after adsorption of compounds of Hf on bare MgO(100), changing the ligands", "Core levels after adsorption of the compounds M(NMe2)4 on bare MgO(100), changing the central atom M", "Core levels after adsorption of Hf(NMe2)4 on bare oxides, changing the oxide"], "slab": "The slab was cut from the bulk crystal, with 3 planes, of which the lowest is held. Its back is bare and relaxed. Here its cell has 48 Mg, 48 O, Hf, 8 C, 4 N and 24 H in all, on 1.41 nm², which makes 0.71 of the added species per nm².", "definition": "A binding energy is the energy that takes one electron out of that atom's core shell, with the other electrons relaxed and the nuclei held, as in the main line of an X-ray photoelectron spectrum (XPS). It counts from the clean face's vacuum level, with the substrate's own lines held where they are on the clean face, as spectra are aligned in practice. A measured spectrum counts from the sample's Fermi level, and so lies several eV lower, so it's the distances between the lines here, the substrate's included, that compare with one. A shift is this line less the other, so that a positive one is a higher binding energy. Its initial-state part is the change in the depth of the shell's Kohn–Sham level without a hole, and its final-state part is the rest, which is negative where the hole is better screened. Satellites, multiplets and vibrations are left out.", "method": "Plane-wave PAW DFT in VASP 6.6.1, in r²SCAN, HSE06 and PBEsol, all on that one structure, with a cutoff of 450 eV, real-space projectors, Gaussian smearing of 0.05 eV, the Γ point, and the Coulomb kernel cut off across the vacuum. The PAW files are Mg_GW, O, Hf_sv_GW, C, N_GW and H. Each energy is the difference of two self-consistent total energies, with and without the hole (ΔSCF). The hole is spherical and has no spin, and the rest of the core is frozen. The runs have no spin. The electron leaves the slab. Our own classical correction turns the thin slab, with a hole in every cell, into a thick solid with one hole. It treats the hole as a charge in a layered dielectric (after Komsa and Pasquarello, Phys. Rev. Lett. 110, 095505, 2013), whose permittivity is the slab's own answer to a field in r²SCAN. With a hole the bands' fillings are held, with few or no empty bands, so VASP's warnings of too few bands and of their order are expected. The energy is minimised until a step gains under 3 meV, or for at most 16 steps (twice, if those still gain over 30), in PBEsol from the ground state's orbitals, and then in each other functional from the last one's. That aims at the state which grows out of the ground state, though where the hole pulls an empty level down, electrons can drift into it. Charges are Bader's, from critic2, and count the hole's own. They're only a rough guide to a shift, since a hole makes its atom's basin swell, and the border between two atoms of one element moves easily. So a species' gain of Bader electrons overstates what the hole draws from the slab, most of all where its atom is bonded to the surface. A bond here is a distance within about 0.4 Å of the sum of two covalent radii.", "scale": "The calculation gives only differences, so each functional is made to match one measured line of each element, which no shift depends on: Hf 4f7/2 at 14.2 eV from the Fermi level in hafnium (as given by the X-Ray Data Booklet), with HSE06 made to match r²SCAN on HfCl4 gas instead; N 1s at 405.52 eV in NH3 gas (as given by Jana and Herbert, 2023); C 1s at 290.84 eV in CH4 gas (as given by Wang and Chong, 2025); Mg 2p3/2 at 49.5 eV from the Fermi level in magnesium (as given by the X-Ray Data Booklet), with HSE06 made to match r²SCAN on MgCp2 gas instead; O 1s at 539.9 eV in H2O gas (as given by Ozaki et al., 2016). ", "known_errors": "Our lab check was on OH, water and small molecules on oxides, half of them on TiO₂. r²SCAN missed 14 measured shifts between two lines of one element in one sample by 0.30 eV on average, or 11% of their mean size (HSE06 by 0.31 eV and PBEsol by 0.29 eV), and by 1.1 at most, and had the right sign in 14 of the 14 of 0.2 eV or more. It missed 4 distances between lines of unlike elements by 0.34 eV on average, or 0.16% (HSE06 by 0.26 eV and PBEsol by 0.53 eV), and by 0.5 at most. That met our own marks. It had no case like this one, with such a species on this sort of substrate, so these values' errors may be larger. A transition metal's own line in a compound is less sure: r²SCAN missed 6 measured shifts of Ti, Cr, Fe and Co between gases by 0.45 eV on average, or 18% (HSE06 by 0.30 eV). The scale of Hf and Mg is set in a metallic crystal, and carries over to other materials less well. On such scales r²SCAN's binding energies of gases were off from measurements by -0.1 to +0.1 eV for Sn, -1.2 to -0.3 eV for Ti, -1.1 to -0.3 eV for Cr, +0.3 to +0.4 eV for Fe and +0.2 to +0.9 eV for Co (at most 0.3%), and no other element was tested. A distance between such a line and another element's has that error too, and shifts between like compounds should be surer. On the molecules by which we chose the PAW files, r²SCAN's shifts differed on average from those of all-electron PySCF, whose whole core relaxes, by 0.04 eV for Hf (2%; 3 molecules; 0.25 eV in the final-state part alone), 0.04 eV for N (1%; 8 molecules; 0.02 eV in the final-state part alone), 0.05 eV for C (1%; 10 molecules; 0.03 eV in the final-state part alone), 0.29 eV for Mg (12%; 4 molecules; 0.07 eV in the final-state part alone) and 0.03 eV for O (2%; 8 molecules; 0.05 eV in the final-state part alone). In tests on a few insulators and semiconductors, a line moved by 0.03 eV on average and 0.16 at most with the holes twice as far apart, at the same coverage (21 holes, in PBEsol); by 0.03 eV on average and 0.10 at most with a thicker slab (9 holes, in PBEsol); by 0.01 eV on average and 0.08 at most with a finer k-mesh (15 holes, in PBEsol); by 0.03 eV on average and 0.13 at most with a cutoff of 600 eV and exact projectors (9 holes, in r²SCAN). Between our thin slabs of one compound, the distance of the substrate's own lines from each other varies by up to about 0.4 eV (0.7 in SrTiO₃). No shift of a surface species from a free molecule was checked against measurements, and such a one also has the error of the face's vacuum level. The lines are for this coverage, and include the field of the species in the other cells. In three PBEsol tests outside metals, a quarter of the coverage moved a line by 0.14 to 0.37 eV, or 14 to 27% of the species' change to the vacuum level. A line also depends on its structure: bonds 0.02 Å shorter moved one molecule's Hf 4f by 0.22 eV.", "substrate": {"about": "Its own lines are of a hole on one atom near the clean slab's middle, which is only 2 Å under its outermost atoms, moved by their initial-state shifts to the mean of that element's atoms there.", "binding_energy_eV": {"Mg 2p3/2": {"r²SCAN": 53.14, "HSE06": 53.14, "PBEsol": 53.01}, "O 1s": {"r²SCAN": 533.87, "HSE06": 533.69, "PBEsol": 534.04}}, "electronic_permittivity_in_the_slab's_middle_in_r²SCAN": 3.1, "change_of_the_vacuum_level_from_the_clean_face's_in_r²SCAN_eV": -0.01}, "lines": [{"line": "Hf 4f7/2", "atom": "Hf1", "which_is": "Hf in Hf(NMe2)4, bonded to 4 N, and to O of the surface", "atoms_like_it_with_itself": 1, "bond_lengths_ang": {"N": [2.07, 2.09, 2.15, 2.15], "surface O": [2.23]}, "height_over_the_clean_face's_outermost_heavy_atom_ang": 2.6, "binding_energy_eV": {"r²SCAN": 20.06, "HSE06": 20.05, "PBEsol": 19.75}, "shifts": [{"from": "free Hf(NMe2)4's Hf bonded to 4 N", "eV": {"r²SCAN": -0.13, "HSE06": -0.14, "PBEsol": -0.17}, "initial-state_part_in_r²SCAN_eV": 0.71, "final-state_part_in_r²SCAN_eV": -0.84}], "in_r²SCAN": {"bader_charge_without_and_with_the_hole_e": [2.39, 2.37], "species'_gain_of_bader_electrons_with_the_hole": 0.21, "correction_for_the_hole's_images_already_included_eV": 2.33}}, {"line": "N 1s", "atom": "N2", "which_is": "N in Hf(NMe2)4, bonded to 2 C and Hf, and to Mg of the surface", "atoms_like_it_with_itself": 2, "bond_lengths_ang": {"C": [1.46, 1.46], "Hf": [2.15], "surface Mg": [2.29]}, "height_over_the_clean_face's_outermost_heavy_atom_ang": 2.4, "binding_energy_eV": {"r²SCAN": 402.37, "HSE06": 402.4, "PBEsol": 402.52}, "shifts": [{"from": "free Hf(NMe2)4's N bonded to 2 C and Hf", "eV": {"r²SCAN": -0.59, "HSE06": -0.6, "PBEsol": -0.61}, "initial-state_part_in_r²SCAN_eV": 0.13, "final-state_part_in_r²SCAN_eV": -0.72}], "in_r²SCAN": {"bader_charge_without_and_with_the_hole_e": [-1.33, -1.23], "species'_gain_of_bader_electrons_with_the_hole": 0.12, "correction_for_the_hole's_images_already_included_eV": 2.3}}, {"line": "N 1s", "atom": "N3", "which_is": "N in Hf(NMe2)4, bonded to 2 C and Hf, and to Mg of the surface", "atoms_like_it_with_itself": 1, "bond_lengths_ang": {"C": [1.46, 1.46], "Hf": [2.07], "surface Mg": [2.42]}, "height_over_the_clean_face's_outermost_heavy_atom_ang": 2.4, "binding_energy_eV": {"r²SCAN": 402.79, "HSE06": 402.82, "PBEsol": 402.94}, "shifts": [{"from": "free Hf(NMe2)4's N bonded to 2 C and Hf", "eV": {"r²SCAN": -0.17, "HSE06": -0.18, "PBEsol": -0.19}, "initial-state_part_in_r²SCAN_eV": 0.69, "final-state_part_in_r²SCAN_eV": -0.86}], "in_r²SCAN": {"bader_charge_without_and_with_the_hole_e": [-1.32, -1.21], "species'_gain_of_bader_electrons_with_the_hole": 0.14, "correction_for_the_hole's_images_already_included_eV": 2.28}}, {"line": "C 1s", "atom": "C4", "which_is": "C in Hf(NMe2)4, bonded to 3 H and N", "atoms_like_it_with_itself": 8, "bond_lengths_ang": {"H": [1.09, 1.1, 1.1], "N": [1.46]}, "height_over_the_clean_face's_outermost_heavy_atom_ang": 3.2, "binding_energy_eV": {"r²SCAN": 290.02, "HSE06": 290.03, "PBEsol": 289.97}, "shifts": [{"from": "free Hf(NMe2)4's C bonded to 3 H and N (the mean of 8 such atoms, at 290.92 eV in r²SCAN, which lie from 290.85 to 290.98)", "eV": {"r²SCAN": -0.89, "HSE06": -0.91, "PBEsol": -0.92}, "initial-state_part_in_r²SCAN_eV": 0.02, "final-state_part_in_r²SCAN_eV": -0.91}], "in_r²SCAN": {"bader_charge_without_and_with_the_hole_e": [0.35, -0.78], "species'_gain_of_bader_electrons_with_the_hole": 0.11, "range_of_the_like_atoms'_initial-state_shifts_from_this_one_eV": [-0.22, 0.3], "correction_for_the_hole's_images_already_included_eV": 2.33}}, {"line": "N 1s", "atom": "N5", "which_is": "N in Hf(NMe2)4, bonded to 2 C and Hf", "atoms_like_it_with_itself": 1, "bond_lengths_ang": {"C": [1.45, 1.45], "Hf": [2.09]}, "height_over_the_clean_face's_outermost_heavy_atom_ang": 4.6, "binding_energy_eV": {"r²SCAN": 401.92, "HSE06": 401.91, "PBEsol": 402.11}, "shifts": [{"from": "free Hf(NMe2)4's N bonded to 2 C and Hf", "eV": {"r²SCAN": -1.03, "HSE06": -1.09, "PBEsol": -1.02}, "initial-state_part_in_r²SCAN_eV": -0.29, "final-state_part_in_r²SCAN_eV": -0.74}], "in_r²SCAN": {"bader_charge_without_and_with_the_hole_e": [-1.3, -1.2], "species'_gain_of_bader_electrons_with_the_hole": 0.15, "correction_for_the_hole's_images_already_included_eV": 2.48}}, {"line": "Mg 2p3/2", "atom": "Mg6", "which_is": "surface Mg bonded to 5 O, and to N of the species", "atoms_like_it_with_itself": 3, "bond_lengths_ang": {"O": [2.07, 2.1, 2.15, 2.16, 2.25], "species N": [2.34]}, "height_over_the_clean_face's_outermost_heavy_atom_ang": 0.2, "binding_energy_eV": {"r²SCAN": 53.51, "HSE06": 53.57, "PBEsol": 53.35}, "shifts": [{"from": "the substrate's own line", "eV": {"r²SCAN": 0.37, "HSE06": 0.42, "PBEsol": 0.34}, "initial-state_part_in_r²SCAN_eV": 0.33, "final-state_part_in_r²SCAN_eV": 0.04}], "in_r²SCAN": {"bader_charge_without_and_with_the_hole_e": [1.68, 2.25], "range_of_the_like_atoms'_initial-state_shifts_from_this_one_eV": [-0.01, 0.06], "correction_for_the_hole's_images_already_included_eV": 2.1}}, {"line": "O 1s", "atom": "O7", "which_is": "surface O bonded to 4 Mg, and to Hf of the species", "atoms_like_it_with_itself": 1, "bond_lengths_ang": {"Mg": [2.16, 2.18, 2.21, 2.24], "species Hf": [2.23]}, "height_over_the_clean_face's_outermost_heavy_atom_ang": 0.4, "binding_energy_eV": {"r²SCAN": 534.08, "HSE06": 533.97, "PBEsol": 534.2}, "shifts": [{"from": "the substrate's own line", "eV": {"r²SCAN": 0.21, "HSE06": 0.28, "PBEsol": 0.16}, "initial-state_part_in_r²SCAN_eV": 0.8, "final-state_part_in_r²SCAN_eV": -0.59}], "in_r²SCAN": {"bader_charge_without_and_with_the_hole_e": [-1.6, -0.94], "correction_for_the_hole's_images_already_included_eV": 2.14}}], "agreement_of_the_functionals": {"shifts_whose_sign_they_agree_on": 7, "shifts_whose_sign_they_disagree_on": 0, "their_mean_span": "0.05 eV, or 11% of the shifts' mean size"}, "clean_face's_top_atoms'_binding_energies_in_r²SCAN_eV": ["O bonded to 5 Mg, 0.0 Å deep: 533.71", "Mg bonded to 5 O, 0.0 Å deep: 53.87"], "structure": {"about": "In Å, with z along the outward normal. The atoms with lines are numbered, and the rest of the species and the slab's nearest atoms follow.", "cell_ang": [[11.866, 0.0, 0.0], [0.0, 11.866, 0.0], [0.0, 0.0, 21.0]], "atoms": ["Hf1 0.00 0.00 0.00", "N2 -1.99 0.81 -0.13", "N3 1.46 1.46 -0.15", "C4 -2.36 2.01 0.61", "N5 -0.03 -0.07 2.09", "Mg6 1.11 -1.90 -2.40", "O7 -0.37 -0.34 -2.17", "C -0.08 -3.17 0.26", "N 0.74 -2.02 -0.10", "C 2.00 -2.15 0.62", "H 0.35 -4.11 -0.12", "H -0.15 -3.28 1.35", "H -1.09 -3.10 -0.15", "H 1.86 -2.22 1.71", "H 2.66 -1.30 0.43", "H 2.54 -3.05 0.28", "C -2.89 -0.26 0.30", "H -2.18 1.91 1.69", "H -1.79 2.88 0.26", "H -3.42 2.25 0.45", "H -2.55 -1.25 -0.06", "H -3.90 -0.14 -0.11", "H -2.97 -0.31 1.39", "C -0.80 -1.03 2.85", "C 0.70 0.76 3.01", "H -1.38 -1.70 2.20", "H -1.51 -0.54 3.53", "H -0.15 -1.67 3.48", "H 1.33 1.49 2.49", "H 0.03 1.32 3.69", "H 1.36 0.16 3.66", "C 2.87 1.27 0.15", "C 1.09 2.83 0.18", "H 3.24 0.35 -0.29", "H 3.46 2.11 -0.26", "H 3.07 1.24 1.24", "H 0.08 3.06 -0.16", "H 1.16 3.04 1.26", "H 1.78 3.53 -0.32", "O 2.59 -3.33 -2.56", "O -0.42 -3.32 -2.63", "O 2.59 -0.35 -2.55", "Mg -1.94 1.16 -2.39", "Mg -1.91 -1.86 -2.63", "Mg 1.18 1.23 -2.54", "O 1.07 -1.80 -4.65", "Mg 1.09 -7.74 -2.63", "O -0.39 2.64 -2.56", "Mg -0.38 -0.33 -4.71", "O -3.37 -0.37 -2.62", "O 2.62 2.67 -2.64", "Mg -7.79 1.15 -2.62", "Mg 1.09 -4.80 -2.63", "Mg 4.06 -1.83 -2.61", "Mg -4.85 1.14 -2.63", "Mg 2.57 -3.30 -4.67", "O -3.38 2.64 -2.57", "Mg -0.38 -3.30 -4.68", "Mg 2.56 -0.35 -4.66", "Mg -1.88 -4.80 -2.63", "Mg -1.88 4.11 -2.62", "O 2.57 -6.27 -2.57", "O -6.32 2.63 -2.57"]}, "run_times": ["the ground state of a slab in VASP, in PBEsol and then r²SCAN and then HSE06, with its answer to a field (133 atoms): 1,927 s on 16 vCPUs (AMD EPYC).", "a core hole of a slab in VASP, in PBEsol and then r²SCAN and then HSE06, 7 runs (133 atoms): 459 to 874 s each on 16 vCPUs (AMD EPYC, Intel Xeon)."]}